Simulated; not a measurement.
{"formula": "GaAlSb2", "space_group": "P-4m2", "property": "a dopant's or impurity's charge states, levels and formation energy", "of": {"defect": "Zr on Ga's site"}, "series": ["Guests on Ga's site in GaAlSb2 (P-4m2)", "Zr on Ga's site in different crystals"], "results": {"r²SCAN+rVV10": {"method": {"name": "r²SCAN+rVV10 supercell at one k-point, searched from several starting structures in PBEsol, corrected for its size, and set against HSE06's band edges, with the energies of the states that are stable or nearly so from a larger supercell of 96 atoms at four k-points", "program": "VASP 6.6.1 for the supercells and the alignment of the band edges, and our DFT code for the host's permittivities, gap in HSE06 and competing phases, with our own scripts for the search, the relaxations and the size correction", "known_error": "As it's run here, against 33 measured levels of 4d and 5d metals on a site (21 in Si or Ge), this method was 0.18 eV off on average, or 14% of the gap (35% at worst), and mostly too high, where guessing mid-gap is 26% off. Any that it didn't find in the gap (5) count as at its edge. That passed our mark. As it's run here, 16 levels of single donors were 0.12 eV from measured ones on average, or 39% of their mean depth. It gave no value for 4 more, which may be the harder ones. The tests of the method as it's run here weren't blind: the calculation, and our rules for which values count, were refined after results on those cases had been seen, though nothing was fitted to them. With earlier builds and no larger supercell, a blind test missed our pass mark on 20 donors, whose depths were 0.15 eV from measured ones on average (75% of the mean depth). Formation energies were checked only for 8 interstitial 3d metals in Si, and were 0.43 eV (16%) from measured ones on average, and mostly too low.", "formation_energies": "They are VASP's, all lowered by 0.04 eV, which is our DFT code's difference from it on single points at a charge of +1, each with its own elements. That is because VASP's PAW files here are lighter."}, "values": {"host_band_gap_in_HSE06_eV": 1.09, "stable_charges": [1, 0], "transition_levels": [{"charges": "+1/0", "above_valence_band_eV": 0.66, "below_conduction_band_eV": 0.44}], "formation_energy_with_fermi_level_at_valence_band_top_eV": {"+1": 1.94, "0": 2.6, "-1": 3.83, "-2": 5.38}, "formation_energy_with_fermi_level_in_mid_gap_eV": 2.49, "growth_for_these_energies": {"favours_the_defect": "most", "chemical_potentials_from_elements_at_0_K_eV": {"Zr": -1.65, "Ga": -0.2}, "in_equilibrium_with": ["solid GaSb from the Materials Project", "solid Zr₂GaSb₃ (structure by analogy)"]}, "unpaired_electrons": {"+1": 0, "0": 1}, "capture_of_a_carrier": {"check_of_the_relaxation_energy": {"method": "r²SCAN+rVV10 in VASP, on its own structures, corrected for each cell's size", "in_the_first_supercell_at_one_k_point_eV": 0.06, "in_96_atoms_with_four_k_points_eV": 0.05}, "charge_before": 0, "captures": "hole", "zero_phonon_line_eV": 0.66, "relaxation_energy_eV": 0.06, "mean_phonon_energy_meV": null, "huang_rhys_factor": null, "classical_barrier_to_nonradiative_capture_eV": null, "emission_peak_if_radiative_eV": 0.59, "emission_width_at_300_K_eV": 0.14}}, "bader_charges": {"method": "Bader's partition of r²SCAN+rVV10's density in our DFT code, on VASP's structures and spins, in units of e. They are usually much smaller than formal charges.", "by_the_cell's_charge": {"+1": {"guest": 1.57, "atom_that_it_replaces": 0.4, "nearest_neighbours": [{"element": "Sb", "count": 4, "mean_charge": -1.34, "in_the_perfect_crystal": -1.12}]}, "0": {"guest": 1.42, "atom_that_it_replaces": 0.4, "nearest_neighbours": [{"element": "Sb", "count": 4, "mean_charge": -1.38, "in_the_perfect_crystal": -1.12}]}}}, "second_code": {"method": "Our DFT code repeated the stable states in r²SCAN+rVV10 as single points on VASP's structures and spins, with its own PAW files and its own energies of the elements. It then searched each for a lower electronic state, with the spin free and the atoms held. The structures, the band edges, any change in a larger supercell and any hydrogen-like estimate are taken from the first calculation, so those aren't checked.", "levels_above_valence_band": {"(+1/0)": {"VASP_eV": 0.66, "dft_eV": 0.67, "difference_as_percent_of_the_gap": 0.8}}, "formation_energy_from_the_elements_in_mid_gap": {"VASP_eV": 1.06, "dft_eV": 1.03, "difference_as_percent": -3.2}, "search_by_charge": {"+1": "It found no state more than 0.05 eV lower.", "0": "It found no state more than 0.05 eV lower."}}, "g0w0": {"method": "Our DFT code ran G₀W₀ from r²SCAN, without spin–orbit coupling, on the host's own cell, with a k-mesh of 5×5×3, and on the defect's closed shells, with the supercell's 48 sites and one k-point. A closed shell's quasiparticle gives the level with the atoms held, and our own code corrects that for the cell's size, taking its charge as a point. VASP's energy of the relaxation that follows is added where an electron leaves, and subtracted where one arrives. A level that takes several electrons at once is the mean of its steps. These levels weren't converged in the cell's size or checked against measurements, and a d or f level can depend strongly on the functional from which G₀W₀ starts.", "host's_gap_eV": 1.2, "levels": {"(+1/0)": {"r²SCAN+rVV10's_level_as_percent_of_HSE06's_gap": 60, "G₀W₀'s_level_above_its_valence_band_eV": 0.81, "as_percent_of_its_gap": 67, "steps": [{"from_charge": 1, "to_charge": 0, "G₀W₀'s_level_with_the_atoms_held_eV": 0.88, "r²SCAN+rVV10's_relaxation_energy_eV": 0.06, "change_in_a_larger_supercell_eV": -0.01}]}}}}, "HSE06": {"method": {"name": "HSE06 supercell at one k-point, with the atoms relaxed from where r²SCAN+rVV10 left them after a search in PBEsol, and corrected for its size, with r²SCAN+rVV10's changes of energy in a larger supercell of 96 atoms at four k-points", "program": "Our DFT code, after the semilocal runs in VASP 6.6.1, with our own scripts for the search, the relaxations and the size correction", "known_error": "As it's run here, against 33 measured levels of 4d and 5d metals on a site (21 in Si or Ge), this method was 0.12 eV off on average, or 10% of the gap (32% at worst), and mostly too high, where guessing mid-gap is 26% off. Any that it didn't find in the gap (6) count as at its edge. That passed our mark. As it's run here, 19 levels of single donors were 0.10 eV from measured ones on average, or 32% of their mean depth. It gave no value for 1 more, which may be the harder ones. The tests of the method as it's run here weren't blind: the calculation, and our rules for which values count, were refined after results on those cases had been seen, though nothing was fitted to them. With an earlier build of VASP, no larger supercell and the atoms held, a blind test missed our pass mark on 20 donors, whose depths were 0.13 eV from measured ones on average (59% of the mean depth)."}, "values": {"host_band_gap_eV": 1.09, "stable_charges": [1, 0], "transition_levels": [{"charges": "+1/0", "above_valence_band_eV": 0.57, "below_conduction_band_eV": 0.52}], "capture_of_a_carrier": {"check_of_the_relaxation_energy": {"method": "r²SCAN+rVV10 in VASP, on its own structures, corrected for each cell's size", "in_the_first_supercell_at_one_k_point_eV": 0.06, "in_96_atoms_with_four_k_points_eV": 0.05}, "charge_before": 0, "captures": "hole", "zero_phonon_line_eV": 0.57, "relaxation_energy_eV": 0.07, "mean_phonon_energy_meV": null, "huang_rhys_factor": null, "classical_barrier_to_nonradiative_capture_eV": null, "emission_peak_if_radiative_eV": 0.51, "emission_width_at_300_K_eV": 0.14}}}, "DD-RSH-CAM": {"method": {"name": "DD-RSH-CAM supercell at one k-point, with the atoms relaxed from where r²SCAN+rVV10 left them after a search in PBEsol, and corrected for its size, with r²SCAN+rVV10's changes of energy in a larger supercell of 96 atoms at four k-points", "program": "Our DFT code, after the semilocal runs in VASP 6.6.1, with our own scripts for the search, the relaxations and the size correction", "known_error": "As it's run here, against 31 measured levels of 4d and 5d metals on a site (21 in Si or Ge), this method was 0.17 eV off on average, or 13% of the gap (32% at worst), and mostly too high, where guessing mid-gap is 25% off. Any that it didn't find in the gap (6) count as at its edge. That passed our mark. It gave no value for 2 more. As it's run here, 20 levels of single donors were 0.15 eV from measured ones on average, or 50% of their mean depth, and mostly too deep. The tests of the method as it's run here weren't blind: the calculation, and our rules for which values count, were refined after results on those cases had been seen, though nothing was fitted to them. With an earlier build of VASP, no larger supercell and the atoms held, a blind test missed our pass mark on 17 donors, whose depths were 0.19 eV from measured ones on average (79% of the mean depth)."}, "values": {"host_band_gap_eV": 1.16, "stable_charges": [1, 0], "transition_levels": [{"charges": "+1/0", "above_valence_band_eV": 0.6, "below_conduction_band_eV": 0.56}], "capture_of_a_carrier": {"check_of_the_relaxation_energy": {"method": "r²SCAN+rVV10 in VASP, on its own structures, corrected for each cell's size", "in_the_first_supercell_at_one_k_point_eV": 0.06, "in_96_atoms_with_four_k_points_eV": 0.05}, "charge_before": 0, "captures": "hole", "zero_phonon_line_eV": 0.6, "relaxation_energy_eV": 0.08, "mean_phonon_energy_meV": null, "huang_rhys_factor": null, "classical_barrier_to_nonradiative_capture_eV": null, "emission_peak_if_radiative_eV": 0.53, "emission_width_at_300_K_eV": 0.15}}}}, "agreement": "The functionals r²SCAN+rVV10, HSE06 and DD-RSH-CAM agree that this defect can turn positive (a donor level), and that it is stable at a charge of +1 and 0. A level counts here however deep it is, and needn't dope the crystal. The one level that can be compared is (+1/0): r²SCAN+rVV10, HSE06 and DD-RSH-CAM put it 61%, 52% and 52% of the way up their gaps, and differ by 9% of the gap. These results aren't independent: the hybrids start from r²SCAN+rVV10's structures and spins, or from each other's, and try no other charge, and r²SCAN+rVV10 takes HSE06's band edges.", "formation_energy_from_the_elements_in_mid_gap": {"about": "The guest comes from its element at 0 K, and any atom that it replaces returns to its own, so no compound limits their chemical potentials. The Fermi level is in the middle of HSE06's gap, and each method has its own lowest charge there. The elements have r²SCAN's structures and magnetic orders in each method, but for weak moments and moves worth under 0.05 eV, and any change that r²SCAN found in a larger supercell is added in each. Unless it's noted otherwise, the r²SCAN and rev-vdW-DF2 values are VASP's, shifted by our DFT code's difference from it on single points in r²SCAN. The HSE06 value comes from the same code and supercells as its levels, with no dispersion forces. The rev-vdW-DF2 value comes from single points in VASP on r²SCAN's structures and spins, at each charge within 0.5 eV of the lowest in r²SCAN. HSE06's and rev-vdW-DF2's formation energies haven't been checked against measurements. HSE06's value rests on elemental Zr, and a hybrid is poorly suited to a metal with partly filled d bands.", "r²SCAN+rVV10": {"program": "VASP, shifted towards our DFT code", "charge": 1, "energy_eV": 1.03}, "HSE06": {"program": "our DFT code", "charge": 1, "energy_eV": 1.24, "by_charge_with_fermi_level_at_valence_band_top_eV": {"+1": 0.69, "0": 1.27}}, "rev-vdW-DF2": {"program": "VASP, shifted towards our DFT code", "charge": 1, "energy_eV": 1.25}, "agreement": {"on_the_sign": "they agree", "spread_eV": 0.22, "spread_as_percent_of_the_mean_size": 19}}, "explaining_quantities": {"about": "These are for the first supercell, and the charges that came out stable, except those whose energy is only an estimate. Each functional relaxes from the last one's structure, and stops once it's predicted to gain under 8 meV more (16 in r²SCAN, after its first step), so distances may be a few hundredths of an Å off its own minimum, or still the last one's. One k-point can split bonds that should be equal, by as much as 6% for a soft centre in a narrow gap, and so a splitting of that size doesn't show a real distortion. A guest's move off its site may be false too. Orbitals are Kohn–Sham ones at the supercell's one k-point, which misses the band edges, and count from that functional's own valence-band top with no correction for the cell's charge, so they aren't transition levels. The nearest atoms needn't all be bonded.", "host_band_edges_on_r²SCAN+rVV10's_structure_with_the_mean_potentials_aligned": {"r²SCAN+rVV10": {"valence_band_top_eV": 0.0, "conduction_band_bottom_eV": 0.73}, "HSE06": {"valence_band_top_eV": -0.23, "conduction_band_bottom_eV": 0.86}}, "host_static_permittivity_in_r²SCAN_principal_values": [13.6, 13.6, 13.6], "r²SCAN+rVV10": {"moments_and_shares": "within VASP's atomic spheres", "nearest_atoms_of_the_replaced_atom_Å": {"Sb": [2.65, 2.65, 2.65, 2.65]}, "by_charge": {"+1": {"nearest_atoms_Å": {"Sb": [2.81, 2.81, 2.82, 2.82]}, "guest_off_its_site_Å": 0.09, "largest_move_of_a_host_atom_Å": 0.23, "the_cell's_moment_μB": 0, "highest_filled_orbital": {"eV": -0.32, "percent_on_the_guest": 6}, "lowest_empty_orbital": {"eV": 0.68, "percent_on_the_guest": 72}}, "0": {"nearest_atoms_Å": {"Sb": [2.82, 2.82, 2.82, 2.83]}, "guest_off_its_site_Å": 0.03, "largest_move_of_a_host_atom_Å": 0.19, "the_cell's_moment_μB": 1, "moment_on_the_guest_μB": 0.55, "highest_filled_orbital": {"eV": 0.45, "percent_on_the_guest": 73}, "lowest_empty_orbital": {"eV": 1.0, "percent_on_the_guest": 77}}}}, "HSE06": {"moments_and_shares": "Hirshfeld's and Voronoi's, in our DFT code", "nearest_atoms_of_the_replaced_atom_Å": {"Sb": [2.65, 2.65, 2.66, 2.66]}, "by_charge": {"+1": {"nearest_atoms_Å": {"Sb": [2.78, 2.78, 2.79, 2.79]}, "guest_off_its_site_Å": 0.06, "largest_move_of_a_host_atom_Å": 0.18, "the_cell's_moment_μB": 0, "highest_filled_orbital": {"eV": -0.36, "percent_on_the_guest": 4}, "lowest_empty_orbital": {"eV": 1.08, "percent_on_the_guest": 50}}, "0": {"no_atom_moved_in_this_functional": true, "nearest_atoms_Å": {"Sb": [2.8, 2.8, 2.81, 2.81]}, "guest_off_its_site_Å": 0.03, "largest_move_of_a_host_atom_Å": 0.18, "the_cell's_moment_μB": 1, "moment_on_the_guest_μB": 0.71, "highest_filled_orbital": {"eV": 0.35, "percent_on_the_guest": 57}, "lowest_empty_orbital": {"eV": 1.46, "percent_on_the_guest": 50}}}}, "DD-RSH-CAM": {"moments_and_shares": "Hirshfeld's and Voronoi's, in our DFT code", "nearest_atoms_of_the_replaced_atom_Å": {"Sb": [2.66, 2.66, 2.66, 2.66]}, "by_charge": {"+1": {"nearest_atoms_Å": {"Sb": [2.79, 2.79, 2.8, 2.8]}, "guest_off_its_site_Å": 0.07, "largest_move_of_a_host_atom_Å": 0.19, "the_cell's_moment_μB": 0, "highest_filled_orbital": {"eV": -0.35, "percent_on_the_guest": 4}, "lowest_empty_orbital": {"eV": 1.11, "percent_on_the_guest": 49}}, "0": {"nearest_atoms_Å": {"Sb": [2.78, 2.78, 2.79, 2.79]}, "guest_off_its_site_Å": 0.02, "largest_move_of_a_host_atom_Å": 0.14, "the_cell's_moment_μB": 1, "moment_on_the_guest_μB": 0.69, "highest_filled_orbital": {"eV": 0.36, "percent_on_the_guest": 55}, "lowest_empty_orbital": {"eV": 1.42, "percent_on_the_guest": 48}}}}}, "structure": {"host": {"relaxed_in": "r²SCAN+rVV10", "relaxed_by": "our DFT code", "cell": {"a": 4.338, "c": 6.129}, "sites": [["Ga", "1a", 0, 0, 0], ["Al", "1c", 0.5, 0.5, 0.5], ["Sb", "2g", 0, 0.5, 0.2487]], "starting_structure": "an ordered model of a disordered alloy, made by putting other elements into a structure from the Materials Project or the Crystallography Open Database and relaxing it with the learned potential PET-OMat"}, "defect_in_r²SCAN+rVV10": {"supercell_vectors_Å": [[-4.338, -8.677, -6.129], [4.338, -8.677, 6.129], [-8.677, 4.338, 6.129]], "the_16_nearest_atoms_from_the_guest_by_charge_Å": {"+1": [["Sb", 0.02, 2.35, 1.55], ["Sb", 0.01, -2.36, 1.53], ["Sb", 2.27, -0.02, -1.66], ["Sb", -2.28, -0.01, -1.67], ["Al", -2.2, 2.16, 3.03], ["Al", 2.22, -2.2, 3.02], ["Al", 2.22, 2.19, 3.03], ["Al", -2.21, -2.22, 3.03], ["Ga", 4.39, -0.02, -0.03], ["Ga", 0.02, 4.4, -0.14], ["Ga", -4.4, -0.03, -0.06], ["Al", -2.16, 2.19, -3.18], ["Ga", 0.03, -4.43, -0.13], ["Al", 2.19, 2.18, -3.18], ["Al", -2.17, -2.21, -3.18], ["Al", 2.18, -2.22, -3.18]], "0": [["Sb", 0.04, 2.31, 1.62], ["Sb", 0.03, -2.31, 1.61], ["Sb", -2.31, -0.02, -1.62], ["Sb", 2.33, -0.02, -1.6], ["Al", -2.17, 2.17, 3.09], ["Ga", 0.01, 4.36, -0.02], ["Al", -2.18, 2.17, -3.11], ["Al", -2.17, -2.21, 3.09], ["Ga", 0.05, -4.38, -0.01], ["Al", 2.22, 2.17, -3.1], ["Al", -2.18, -2.21, -3.11], ["Al", 2.21, -2.21, -3.09], ["Ga", -4.4, -0.03, -0.01], ["Al", 2.22, -2.2, 3.09], ["Al", 2.23, 2.19, 3.1], ["Ga", 4.42, -0.01, 0.02]]}}}, "notes": {"on all the methods": ["Charges from +1 to −3 were calculated, in a supercell of 48 atoms whose images lie 11.5 Å apart. There, at one mean-value k-point, away from Γ, VASP relaxed 42 defect structures with PBEsol, and then, with r²SCAN+rVV10, the best at each charge that the defect held. A relaxation stops, often at its first step in the second functional, once it is predicted to gain under 4 meV more in the first or 8 meV in the second (16 after its first step), and that gain is counted. One that runs out of steps may have up to 50 meV left. The size correction (after Kumagai and Oba) uses a static permittivity of 13.6. Of the structures in PBEsol, 12 began from random distortions, at charges of +1, 0 and −1. Where PBEsol left other forms near the best there, the lowest few were relaxed in r²SCAN+rVV10 too. Last, five in PBEsol began from the best structure of a nearby charge. That stage found no clearly lower state that is counted.", "Only the nearest neighbours are listed, so longer bonds may be left out.", "Every value leaves out spin–orbit coupling, which in r²SCAN+rVV10 narrows the host's gap by 0.21 eV (28%).", "The host was relaxed with its symmetry kept. On a coarser k-mesh that both codes took, VASP's gap with the supercell's PAW files differs from our DFT code's in HSE06 by +0.032 eV (+2.9%), and in DD-RSH-CAM by +0.132 eV (+11.2%). The conduction-band bottom is set by our DFT code's gap, so depths below it from VASP's cells would change by as much against VASP's own.", "DD-RSH-CAM's share of exact exchange comes from the electronic permittivity in r²SCAN, and wasn't made self-consistent. Fitted to the screening in the random-phase approximation on r²SCAN's bands, its inverse range is 1.15 Å⁻¹.", "The search can still miss a lower structure. In 91 settled defects of a random sample, twelve further random starting structures at each charge that they held lowered the least energy at some Fermi level by over 0.1 eV in 11, in r²SCAN's first supercell. The median of those falls was 0.4 eV (17% of the gap), and the largest 1.9 eV. Counting unstable charges too, 27 of 424 states fell by over 0.1 eV. This record's values include no such further random structures.", "To scale any error here, 0.1 eV is 9.1% of this crystal's gap in HSE06. The tests and other runs of ours that the methods' notes cite mostly used earlier builds of the programs."], "on r²SCAN+rVV10": ["Aligned by the mean electrostatic potential, HSE06's valence-band top lies 0.23 eV below r²SCAN+rVV10's, and its conduction-band bottom 0.13 eV above r²SCAN+rVV10's, whose gap is 0.73 eV with the supercell's settings. Unless it is said below, a deep level stays put while those edges move, so its depth changes by that edge's shift.", "With r²SCAN+rVV10, VASP also relaxed the states that are stable or nearly so in a larger supercell, of 96 atoms whose images lie 15.0 Å apart, and corrected them likewise. That changed their energies by +0.09 eV at +1, +0.08 eV at 0, +0.11 eV at 0 with the electron trapped and +0.07 eV at −1. In that cell they and the perfect crystal were last relaxed with four k-points in place of one, which by itself changed their energies by up to 0.07 eV, except that a state with a trapped or a widely spread carrier kept one, and takes that change from a state without it. The results include those changes, while the structures and the relaxation that follows a capture are the first cell's. Any other charge takes the change of the nearest one that was repeated without a trapped carrier. Counting from the valence-band top, the first cell alone gave (+1/0) at 0.67 eV.", "No negative state was found to be stable in the gap (though the crossing (0/−1) lies only 0.14 eV inside the conduction band).", "At a charge of +1, it has 4 Sb at 2.82 Å, where Ga had 4 Sb at 2.65 Å. At a charge of 0, with one unpaired electron and 78% of the atoms' spin on one Zr, it has 4 Sb at 2.82 Å, where Ga had 4 Sb at 2.65 Å.", "These energies put the crystal 4 meV per atom above its competing phases of other formulas, which is within the functional's error, so it is taken as level with them, which narrows the chemical potentials' range or fixes them.", "At a charge of 0 the defect can capture a hole from the valence-band top, which frees 0.66 eV. The atoms then move, by 1.8 amu^½ Å in mass-weighted distance, and give 0.06 eV to phonons, so the emission peaks at 0.59 eV. Of that relaxation, 0.02 eV is the correction for the cell's size, mostly for the ions' polarisation beyond it. The motion and its forces are only those within the cell. They relax too little within the cell for the phonons' energy to be told from noise, but by a classical estimate the band is 0.14 eV wide at half its height at 300 K. As it came, that energy is 27 meV, for a Huang–Rhys factor of 2.4, which is only for information. The two states' parabolas cross 1.3 eV up, which is the classical barrier to capture without light. Any error in HSE06's gap passes into these energies. This isn't the light of a transition within Zr's own d or f shells, which wasn't calculated. With so little relaxation the barrier can't be told from noise either. In our tests of an earlier version of this method in GaN, emission peaks were 0.15 to 0.9 eV too low, or 4 to 26% of its gap.", "Where Zr has a partly filled d or f shell, its levels are less sure, since r²SCAN misplaces such a shell.", "With the Fermi level at the valence-band top, the formation energy is 7.08 eV at a charge of −3. By these runs that charge is never stable, and in a larger cell the defect may not keep it.", "The chemical potentials rest on energies at 0 K in r²SCAN+rVV10, by our DFT code, of the elements, the host and any competing phases, each relaxed within its symmetry and searched for lower magnetic states in small cells. Those phases were picked from lists of known and predicted crystals by earlier calculations and learned potentials' estimates, so one may have been missed. Unmeasured cells that seem to be only the host with a little of the guest weren't counted.", "The formation energy depends only on the difference between the two chemical potentials, and other pairs may give the same.", "The potentials depend on a compound of which our lists have no measured structure. If it isn't really so stable, the defect would usually cost less."], "on HSE06": ["Our DFT code then relaxed the perfect cell and seven of the defect's structures in HSE06, on the same lattice but without dispersion forces. The perfect cell's atoms moved by up to 0.01 Å, which gained 0.00 eV, and the defect's structures were given the same moves beforehand. The valence-band top and the gap of 1.09 eV are HSE06's by our DFT code for the crystal's own cell, whose atoms were relaxed likewise, but on a k-mesh and with its symmetry kept. That hardly changed the gap.", "At each structure's end our DFT code searched for a lower electronic state, with the net spin free. The atoms were held in that search, so it can miss a state that is lower only once they have moved. For the states that count it found none more than 0.03 eV lower.", "With r²SCAN+rVV10, VASP also relaxed the states that are stable or nearly so in a larger supercell, of 96 atoms whose images lie 15.0 Å apart, and corrected them likewise. That changed their energies by +0.09 eV at +1, +0.08 eV at 0 and +0.07 eV at −1. In that cell they and the perfect crystal were last relaxed with four k-points in place of one, which by itself changed their energies by up to 0.07 eV, except that a state with a trapped or a widely spread carrier kept one, and takes that change from a state without it. HSE06 wasn't run in that cell, and its energies at those charges are given the same changes. Any other charge takes the change of the nearest one that was repeated without a trapped carrier. Where its own electron is spread and not trapped, that state takes the change of the one without it.", "As the Fermi level rises through the gap, the defect's charge goes from +1 to 0. (+1/0) lies 0.57 eV above the valence-band top and 0.52 eV below the conduction-band bottom. No negative state was found to be stable in the gap (though the crossing (0/−1) lies only 0.14 eV inside the conduction band).", "Counting from the valence-band top, the study from r²SCAN+rVV10's energies, in the same gap, has (+1/0) at 0.66 eV.", "At a charge of +1, it has 4 Sb at 2.78 Å, where Ga had 4 Sb at 2.65 Å. At a charge of 0, with one unpaired electron and 71% of the atoms' spin on one Zr, it has 4 Sb at 2.80 Å, where Ga had 4 Sb at 2.65 Å.", "The defect's own relaxation in HSE06 gained 0.01 eV at +1, 0.00 eV at 0, 0.01 eV at −1, 0.16 eV at −2 and 0.13 eV at −3.", "At a charge of 0 the defect can capture a hole from the valence-band top, which frees 0.57 eV. The atoms then move, by 1.7 amu^½ Å in mass-weighted distance, and give 0.07 eV to phonons, so the emission peaks at 0.51 eV. Of that relaxation, 0.02 eV is the correction for the cell's size, mostly for the ions' polarisation beyond it. The motion and its forces are only those within the cell. They relax too little within the cell for the phonons' energy to be told from noise, but by a classical estimate the band is 0.14 eV wide at half its height at 300 K. As it came, that energy is 25 meV, for a Huang–Rhys factor of 2.7, which is only for information. The two states' parabolas cross 0.94 eV up, which is the classical barrier to capture without light. Any error in HSE06's gap passes into these energies. This isn't the light of a transition within Zr's own d or f shells, which wasn't calculated. With so little relaxation the barrier can't be told from noise either. This hybrid's light, as it's calculated here, wasn't checked against measurement.", "Where Zr has a partly filled d or f shell, its levels are less sure, since its starting structures and spins come from semilocal functionals, and a hybrid too can misplace such a shell."], "on DD-RSH-CAM": ["Our DFT code then relaxed the perfect cell and seven of the defect's structures in DD-RSH-CAM, on the same lattice but without dispersion forces. The perfect cell's atoms moved by up to 0.02 Å, which gained 0.02 eV, and the defect's structures were given the same moves beforehand. The valence-band top and the gap of 1.16 eV are DD-RSH-CAM's by our DFT code for the crystal's own cell, whose atoms were relaxed likewise, but on a k-mesh and with its symmetry kept. That narrowed the gap by 0.01 eV. DD-RSH-CAM's share of exact exchange falls from 100% at short range to 8% at long range, which is the inverse of the crystal's electronic permittivity, and is half way between at 0.4 Å.", "At each structure's end our DFT code searched for a lower electronic state, with the net spin free. The atoms were held in that search, so it can miss a state that is lower only once they have moved. For the states that count it found none more than 0.03 eV lower.", "With r²SCAN+rVV10, VASP also relaxed the states that are stable or nearly so in a larger supercell, of 96 atoms whose images lie 15.0 Å apart, and corrected them likewise. That changed their energies by +0.09 eV at +1, +0.08 eV at 0 and +0.07 eV at −1. In that cell they and the perfect crystal were last relaxed with four k-points in place of one, which by itself changed their energies by up to 0.07 eV, except that a state with a trapped or a widely spread carrier kept one, and takes that change from a state without it. DD-RSH-CAM wasn't run in that cell, and its energies at those charges are given the same changes. Any other charge takes the change of the nearest one that was repeated without a trapped carrier. Where its own electron is spread and not trapped, that state takes the change of the one without it.", "As the Fermi level rises through the gap, the defect's charge goes from +1 to 0. (+1/0) lies 0.60 eV above the valence-band top and 0.56 eV below the conduction-band bottom. No negative state was found to be stable in the gap (though the crossing (0/−1) lies only 0.05 eV inside the conduction band).", "Counting from the valence-band top, the study from r²SCAN+rVV10's energies, in HSE06's gap of 1.1 eV, has (+1/0) at 0.66 eV. That puts (+1/0) 0.44 eV below HSE06's conduction-band bottom.", "At a charge of +1, it has 4 Sb at 2.80 Å, where Ga had 4 Sb at 2.66 Å. At a charge of 0, with one unpaired electron and 69% of the atoms' spin on one Zr, it has 4 Sb at 2.79 Å, where Ga had 4 Sb at 2.66 Å.", "The defect's own relaxation in DD-RSH-CAM gained 0.02 eV at +1, 0.01 eV at 0, 0.02 eV at −1, 0.14 eV at −2 and 0.06 eV at −3.", "At a charge of 0 the defect can capture a hole from the valence-band top, which frees 0.60 eV. The atoms then move, by 1.7 amu^½ Å in mass-weighted distance, and give 0.08 eV to phonons, so the emission peaks at 0.53 eV. Of that relaxation, 0.02 eV is the correction for the cell's size, mostly for the ions' polarisation beyond it. The motion and its forces are only those within the cell. They relax too little within the cell for the phonons' energy to be told from noise, but by a classical estimate the band is 0.15 eV wide at half its height at 300 K. As it came, that energy is 27 meV, for a Huang–Rhys factor of 2.9, which is only for information. The two states' parabolas cross 0.88 eV up, which is the classical barrier to capture without light. Any error in DD-RSH-CAM's gap passes into these energies. This isn't the light of a transition within Zr's own d or f shells, which wasn't calculated. With so little relaxation the barrier can't be told from noise either. This hybrid's light, as it's calculated here, wasn't checked against measurement.", "Where Zr has a partly filled d or f shell, its levels are less sure, since its starting structures and spins come from semilocal functionals, and a hybrid too can misplace such a shell."]}, "run_times": ["HSE06 single point, with a search for lower states, in our DFT code, 2 runs (48 atoms): 55 to 128 s each on 8 vCPUs (AMD EPYC).", "HSE06 relaxation, with a search for lower states, in our DFT code, 10 runs (48 atoms): 73 to 1,309 s each on 8 vCPUs (AMD EPYC, Intel Xeon).", "HSE06 band edges of the host in our DFT code (4 atoms): 7 s on 16 vCPUs (AMD EPYC).", "HSE06 relaxation of the host's own cell in our DFT code (4 atoms): 20 s on 8 vCPUs (Intel Xeon).", "HSE06 band edges of the host in our DFT code (4 atoms): 28 s on 8 vCPUs (Intel Xeon).", "DD-RSH-CAM single point, with a search for lower states, in our DFT code, 2 runs (48 atoms): 101 to 149 s each on 8 vCPUs (AMD EPYC).", "DD-RSH-CAM relaxation, with a search for lower states, in our DFT code, 9 runs (48 atoms): 109 to 2,026 s each on 8 vCPUs (AMD EPYC, Intel Xeon).", "DD-RSH-CAM band edges of the host in our DFT code (4 atoms): 7 s on 16 vCPUs (AMD EPYC).", "DD-RSH-CAM relaxation of the host's own cell in our DFT code (4 atoms): 11 s on 8 vCPUs (AMD EPYC).", "DD-RSH-CAM band edges of the host in our DFT code (4 atoms): 43 s on 8 vCPUs (Intel Xeon).", "HSE06 single point of a reference in our DFT code, 2 runs (2 to 4 atoms): 18 to 23 s each on 8 vCPUs (AMD EPYC).", "r²SCAN+rVV10 single point, with a search for lower states, in our DFT code, 3 runs (48 atoms): 51 to 67 s each on 8 vCPUs (AMD EPYC).", "r²SCAN+rVV10 single point of a reference in our DFT code, 2 runs (2 to 4 atoms): 6 to 8 s each on 8 vCPUs (AMD EPYC).", "G₀W₀ of the host in our DFT code (4 atoms): 18 s on 16 vCPUs (Intel Xeon).", "G₀W₀ of a doped supercell in our DFT code (48 atoms): 327 s on 16 vCPUs (Intel Xeon)."]}